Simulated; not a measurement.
{"formula": "Sr2FeCrO6", "space_group": "P1", "property": "Bader charges", "method": {"name": "r²SCAN+U (U = 2.5 eV on Fe and 1 eV on Cr), with Bader's analysis of the density", "program": "our DFT code", "known_error": "In our tests on over 100 crystals, our DFT code's and VASP's mean charges of an element differed by 0.01 e in the median, and by about 0.3 e at most, in perchlorates, where our DFT code's match a calculation with all the electrons."}, "notes": ["Sites are numbered by element in the order of the structure's list, and are given only where an element's atoms differ by 0.05 e or more.", "A Bader charge is not an oxidation state: in a salt it's usually smaller, and in an alloy it also counts how the atoms share the space.", "Our own script averages the atoms' charges, and gives any maximum of the density on a bond between two like atoms of a non-metal or metalloid to those atoms.", "The remaining notes are on the crystal's structure and ground state.", "In our tests on oxides, the gap in r²SCAN with a U missed measured ones by 0.5 eV on average, and was about as often too wide as too narrow.", "r²SCAN+U can choose the wrong magnetic order, or give one to a crystal that really has none.", "With a U, an order of the d orbitals can distort a crystal far more than it really does."], "values": {"mean_charges_e": {"Sr": 1.63, "Fe": 1.92, "Cr": 2.19, "O": -1.23}, "charges_of_unlike_sites_e": {"O1": -1.27, "O2": -1.16, "O3": -1.17, "O4": -1.26, "O5": -1.23, "O6": -1.28}, "mean_basin_volumes_Å3": {"Sr": 15.2, "Fe": 7.2, "Cr": 6.2, "O": 11.9}}, "structure": {"cell": {"a": 5.433, "b": 5.433, "c": 5.442, "alpha": 118.97, "beta": 118.97, "gamma": 91.7}, "sites": [["Sr", "1a", 0, 0, 0], ["Sr", "1a", 0.4989, 0.5003, 0.9994], ["Fe", "1a", 0.7516, 0.2527, 0.5066], ["Cr", "1a", 0.2552, 0.7546, 0.5091], ["O", "1a", 0.0084, 0.0005, 0.4976], ["O", "1a", 0.0123, 0.5223, 0.5046], ["O", "1a", 0.4595, 0.957, 0.4461], ["O", "1a", 0.4882, 0.501, 0.4922], ["O", "1a", 0.5014, 0.9999, 0.9755], ["O", "1a", 0.9798, 0.4833, 0.9935]], "relaxed_in": "r²SCAN+U (U = 2.5 eV on Fe and 1 eV on Cr)", "starting_structure": "a calculated one from the Alexandria database"}, "ground_state": {"method": "r²SCAN+U", "program": "our DFT code", "energy_above_hull_meV_per_atom": 70, "magnetic_order": "antiferromagnetic"}, "notes_on_the_results": {"notes": ["The remaining notes are on the crystal's structure and ground state.", "The crystal's structure is within 0.1 Å of space group Cm.", "The crystal's relaxation began in space group I4/mmm with 10 atoms in the primitive cell, and didn't keep that symmetry."]}, "run_times": {"this_property": ["Our DFT code, r²SCAN+U single point with Bader charges (20 atoms, 192 k-points, spin-polarised): 3.3 min on 16 vCPUs (Intel Xeon)."]}}